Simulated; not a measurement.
{"step": "Ta(CH3O)3(NH)* → Ta(CH3O)3N* + H*", "face": "ε-TaN(10-11)", "about": "Part of a network of reactions for the thermal atomic layer deposition of TaN on itself. The slab was cut from the crystal at rev-vdW-DF2's lattice (a = 5.210, c = 2.913 Å), and is 9.2 Å thick, with its lowest 58% of atoms held and N outermost. In rev-vdW-DF2 it had the lowest surface energy of 12 endings with the film's own formula, of 4 low-index faces that aren't polar, each in its smallest cell. In rev-vdW-DF2's tests of this slab with Cl, CO and an adatom, a finer k-mesh than the energies' moved an energy of adsorption by up to 0.02 eV (0.7%), a wider cell (where the site was the same) by 0.006 eV (0.3%), and more held layers by 0.03 eV (1.1%), where the percentages are of those energies' mean size. Vibrations are taken on a rigid slab, so by the reduced mass the stretch of a bond to one of its N, other than H's, can be a quarter or more too low. The film is taken to be this form of the crystal, though it may grow in another, or be amorphous.", "method": "Plane-wave PAW DFT in our DFT code. rev-vdW-DF2 made the structures and vibrations, from starts that learned potentials proposed, and r²SCAN+rVV10, optB88-vdW and RPBE are single points on those structures. optB88-vdW is close kin to rev-vdW-DF2, so their agreement shows little, and RPBE has no dispersion, so it binds large fragments too weakly. A star marks what is adsorbed. Each fragment is alone in its cell on a clean face, where a film that grows is crowded and rough. Energies are electronic, with no zero-point energy unless they say so. The slab is Ta48N48, with its lowest 56 atoms held, in a cell of 1.12 nm² by 27.5 Å, with a dipole correction. Its k-mesh is 2×2 shifted for structures and 3×3 shifted for energies, which are extrapolated from a Gaussian smearing of 0.2 eV. Each energy had a search for lower electronic states. rev-vdW-DF2's also tested for a magnet, and the other methods have spin only where it found one. Wavenumbers are with the slab held still, so by the reduced mass the stretch of a bond to one of its atoms is too low, by up to about half where that atom is much the lighter. Reactants and products are each at their lowest found, and apart, from runs that aren't among those timed here. Atoms count as bonded within 1.22 times the sum of their covalent radii plus 0.1 Å, and hollows of different stacking aren't told apart.", "search": "The learned potential PET-MAD began 18 scans and 40 guesses with the bonds half made, and refined the lowest, which it also tried at 24 other places. Another learned potential climbed from 32 copies of the lowest tops. DFT tried 3 of the lowest paths, and a lower one may exist. Moves between sites and conformers are taken to be faster than the step. One calculator jumped between all these structures, which is the likely cause of any warning on its trajectory's energy.", "known_errors": ["Against 15 barriers of small molecules on Ru, Rh, Ir and NiAl, derived from measurements (three are those of functionals that match molecular beams, one of them RPBE), the mean absolute error was 0.41 eV (46% of the mean size) in rev-vdW-DF2, 0.50 (55%) in r²SCAN+rVV10, 0.35 (39%) in optB88-vdW and 0.16 (18%) in RPBE. On average rev-vdW-DF2 put the 7 from the gas 0.56 eV (77%) too low, the 5 splittings on the surface 0.29 eV (31%) too low and the 3 recombinations 0.28 eV (22%) too high. In rev-vdW-DF2, 29 differences between them of over 0.2 eV (0.87 on average) were 58% off, and 86% had the right sign. So rev-vdW-DF2 missed our pass mark (0.2 eV and 25%, with differences under 50% off and 85% right in sign). RPBE met it. Trends between faces are barely tested. No measured case had a halogen, a precursor or a large ligand, or was on Mo or a silicide.", "In all 26 whole reactions that were checked against tabulated enthalpies (of metal halides, carbonyls and RuO₄), all four methods put the way from the gaseous precursor to the film too far uphill, by a mean 1.6 to 1.9 eV a molecule (47% to 57% of the mean size). Their spread doesn't show this error, and how it's shared among the steps is unknown.", "A random 162 steps were searched again on PET-MAD alone, about three times as hard and from another seed. In rev-vdW-DF2 its top was over 0.1 eV lower (about 14% of a typical barrier) in 24, and that much higher in 11. Only 10 of the lower ones were converged saddles that lead to the products, and those were at most 0.5 eV lower.", "As a test of the program alone, VASP made r²SCAN+rVV10 single points on the same structures for 1099 steps of smaller fragments without spin. Its barriers differed from our DFT code's by a mean 0.004 eV (0.6% of their mean size), and by at most 0.03."], "outcome": "The top is a saddle that was converged on DFT's forces, with a negative curvature along its mode. DFT relaxations from its two sides gave the structures before and after it. Those could stop at 0.05 eV/Å, so either may be a shelf and no true minimum.", "top_above_the_reactants_eV": {"rev-vdW-DF2": 0.73, "r²SCAN+rVV10": 0.8, "optB88-vdW": 0.77, "RPBE": 0.76, "range": "0.07 eV, 9% of their mean size (0.07 eV without RPBE)"}, "reaction_energy_eV": {"rev-vdW-DF2": -0.85, "r²SCAN+rVV10": -0.9, "optB88-vdW": -0.9, "RPBE": -0.96, "range": "0.11 eV, 12% of their mean size (0.05 eV without RPBE)", "signs": "agree"}, "rates": {"about": "By transition-state theory, at kT/h over the highest in free energy of the top and the two sides, with no tunnelling, diffusion or count of equivalent paths. Where two fragments meet, a constant is per site, and is to be multiplied by both coverages. The adsorbate's atoms vibrate harmonically on a rigid slab, with imaginary modes and those under 50 cm⁻¹ raised to that, which understates the entropy of what is loosely bound.", "°C": [200, 300, 400], "forward": {"rev-vdW-DF2_zero_point_change_to_the_top_eV": -0.16, "rev-vdW-DF2_prefactor_over_the_top_at_300_°C_per_s": "1.7e+13", "log10_rate_constant_per_s": {"rev-vdW-DF2": [7.1, 8.2, 9.0], "r²SCAN+rVV10": [6.3, 7.6, 8.5], "optB88-vdW": [6.7, 7.9, 8.7], "RPBE": [6.8, 8.0, 8.8], "range": [0.8, 0.6, 0.5], "range_without_RPBE": [0.8, 0.6, 0.5]}}, "backward": {"rev-vdW-DF2_zero_point_change_to_the_top_eV": -0.05, "rev-vdW-DF2_prefactor_over_the_top_at_300_°C_per_s": "1.6e+12", "log10_rate_constant_per_s": {"rev-vdW-DF2": [-4.2, -1.3, 0.7], "r²SCAN+rVV10": [-5.4, -2.3, -0.1], "optB88-vdW": [-5.1, -2.0, 0.1], "RPBE": [-5.6, -2.5, -0.3], "range": [1.4, 1.2, 1.0], "range_without_RPBE": [1.2, 1.0, 0.8]}}}, "in_rev-vdW-DF2": {"apart": {"Ta(CH3O)3(NH)*": "Ta to 2 N and 4 Ta; O to 1 Ta (×2); N to 2 Ta", "Ta(CH3O)3N*": "Ta to 2 N and 4 Ta; O to 1 Ta (×2); N to 2 Ta", "H*": "H to 2 Ta"}, "along_the_path": {"before": {"eV_against_the_top_on_the_structures_mesh": -0.74, "parting_N17–H18_Å": 1.03, "bonded": "Ta to 2 N and 4 Ta; O to 1 Ta (×2); N to 2 Ta"}, "top": {"eV_against_the_top_on_the_structures_mesh": 0.0, "parting_N17–H18_Å": 1.45, "bonded": "Ta to 2 N and 4 Ta; O to 1 Ta (×2); N to 2 Ta; H to 1 Ta"}, "after": {"eV_against_the_top_on_the_structures_mesh": -0.85, "parting_N17–H18_Å": 2.37, "bonded": "Ta to 2 N and 4 Ta; O to 1 Ta (×2); N to 2 Ta; H to 2 Ta"}}, "at_the_top": {"bonds_to_the_slab_Å": {"Ta1–N(s)": [2.13, 2.15], "Ta1–Ta(s)": [2.81, 3.2, 3.27, 3.4], "O6–Ta(s)": [2.25], "O16–Ta(s)": [2.06], "N17–Ta(s)": [2.08, 2.16], "H18–Ta(s)": [2.06]}, "own_bonds_Å": {"Ta1–O6": 2.08, "C2–O6": 1.43, "Ta1–O11": 1.89, "C7–O11": 1.4, "Ta1–O16": 2.17, "C12–O16": 1.44, "Ta1–N17": 2.12}, "bader_charge_e": -0.88, "bader_charges_e": {"Ta1": 2.45, "C2": 0.49, "O6": -1.17, "C7": 0.54, "O11": -1.13, "C12": 0.47, "O16": -1.18, "N17": -1.37}, "work_function_eV": {"clean": 4.28, "with_it": 3.46}, "d_band_centre_of_the_bonded_atoms_when_clean_eV": 0.92, "largest_move_of_a_slab_atom_Å": 0.16, "wavenumbers_cm-1": "1376i 35 55 72 93 95 97 118 134 147 165 178 185 209 232 255 268 325 347 408 421 449 500 512 572 947 981 1016 1117 1121 1122 1136 1138 1143 1147 1150 1407 1412 1419 1424 1430 1433 1433 1441 1441 2896 2910 2930 2963 2979 2982 2991 3006 3024", "structure_Å": "Ta1 0.00 0.00 1.13; C2 0.14 2.81 2.47; H3 0.59 3.81 2.37; H4 0.46 2.36 3.43; H5 -0.95 2.92 2.45; O6 0.60 1.98 1.40; C7 -1.03 -1.76 3.58; H8 -0.31 -2.25 4.26; H9 -1.46 -2.53 2.91; H10 -1.84 -1.31 4.18; O11 -0.39 -0.77 2.82; C12 2.78 0.50 2.62; H13 2.85 1.58 2.47; H14 3.80 0.09 2.71; H15 2.21 0.27 3.54; O16 2.13 -0.13 1.51; N17 -1.83 0.93 0.59; H18 -2.77 -0.12 0.26; Ta(s) -1.42 -0.05 -1.29; Ta(s) 0.58 -2.68 -0.88; Ta(s) 0.61 2.60 -0.76; N(s) 0.66 0.51 -0.85; Ta(s) 2.78 -0.10 -0.45; N(s) -0.90 -1.64 0.10; Ta(s) -2.57 2.55 -0.48"}}, "run_times": ["a search for a fragment's poses with the learned potential PET-MAD (114 atoms): 1,458 s on 16 vCPUs (Intel Xeon).", "a search for a step's saddles with the learned potential PET-MAD (114 atoms): 848 s on 16 vCPUs (AMD EPYC).", "rev-vdW-DF2 search for a saddle and its ends in our DFT code, with the learned potential PET-MAD choosing the steps, 2 runs (114 atoms): 1,131 to 1,935 s each on 16 vCPUs (AMD EPYC, Intel Xeon).", "rev-vdW-DF2 relaxation of a slab in our DFT code (96 atoms): 72 s on 16 vCPUs (AMD EPYC).", "rev-vdW-DF2 single point on a slab in our DFT code, with a search for lower electronic states, 3 runs (96 to 114 atoms): 88 to 695 s each on 16 vCPUs (AMD EPYC, Intel Xeon).", "r²SCAN+rVV10 single point on a slab in our DFT code, with a search for lower electronic states, 2 runs (96 to 114 atoms): 280 to 408 s each on 16 vCPUs (AMD EPYC).", "optB88-vdW single point on a slab in our DFT code, with a search for lower electronic states, 2 runs (96 to 114 atoms): 127 to 267 s each on 16 vCPUs (Intel Xeon).", "RPBE single point on a slab in our DFT code, with a search for lower electronic states, 2 runs (96 to 114 atoms): 103 to 134 s each on 16 vCPUs (Intel Xeon).", "searches for saddles and their ends with a learned potential, and not DFT (114 atoms): 24 s on one shared H100.", "rev-vdW-DF2 force constants of an adsorbate by finite differences in our DFT code, 3 runs (114 atoms): 1,147 to 1,781 s each on 16 vCPUs (AMD EPYC, Intel Xeon)."]}